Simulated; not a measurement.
{"formula": "Y8CuZn2", "space_group": "C2/m", "property": "magnetic ground state among collinear orders", "method": {"name": "r²SCAN", "program": "dft", "known_error": "On metals with no moment on V to Ni or in an f shell in our tests, it told rightly whether a magnet has a net moment or is an antiferromagnet in 4 of 7, gave moments to 7 of 18 that have no magnetic order, and made weak magnets' moments several times too large. Its competing phases and elements may have used any of our builds. Put on one zero, their energies agreed within 0.13 meV per atom in nine of ten, but about one magnetic run in fifty ended in another state."}, "notes": ["The moments are spins alone, and a site's is that within a sphere whose radius is about 0.4 of its atom's shortest bond.", "A label such as Y1 counts that element's sites, in the structure's order."], "caution": "Some of these results are doubtful; see the notes after them.", "structure": {"cell": {"a": 17.837, "b": 5.123, "c": 6.777, "beta": 106.96}, "sites": [["Y", "4i", 0.0901, 0, 0.4477], ["Y", "4i", 0.1642, 0, 0.9752], ["Y", "4i", 0.2998, 0, 0.6774], ["Y", "4i", 0.4716, 0, 0.2128], ["Cu", "2a", 0, 0, 0], ["Zn", "4i", 0.3159, 0, 0.2732]], "relaxed_in": "r²SCAN", "starting_structure": "a calculated one from the Alexandria database"}, "values": {"magnetic_order": "ferromagnetic", "kind_of_order_is_decided_in_this_method": false, "net_moment_μB_per_formula_unit": 0.73, "magnetisation_T": 0.029, "site_moments_μB": {"Y1": 0.11, "Y4": 0.04}, "spin_polarisation_at_fermi_level_percent": -1, "list_of_orders": [{"order": "parallel spins", "energy_meV_per_magnetic_atom": 0}, {"order": "no moments", "energy_meV_per_magnetic_atom": 9.3}]}, "ground_state": {"method": "r²SCAN", "program": "dft", "energy_above_hull_meV_per_atom": 53}, "notes_on_the_results": {"notes": ["By their coarse meshes of k-points, the list's energies can be several meV off.", "The polarisation is averaged over about 0.1 eV, and is negative since it favours the minority spin.", "The magnetic order is undecided, since a rougher run with opposed spins, which are slight within the atomic spheres, ended near or below parallel spins and wasn't followed up. The values are for the lowest of the other states. DFT often gives a metal weak moments that the real one lacks, so this one's may not be real.", "No state is clearly lower than this one, of those found from seven collinear starts. The list's distances and energies, per magnetic atom, are from rougher runs with fewer k-points, on the structure relaxed from parallel spins. With the two compared states relaxed and with the full k-points, the best other state lies 9.5 meV per magnetic atom higher. One rougher run, whose opposed spins are slight within the atomic spheres, ended 0.7 meV per magnetic atom above parallel spins, and isn't counted among the other states. So parallel spins may lead by less or not at all. The atoms that count as magnetic here are 1/4 of the Y."]}}